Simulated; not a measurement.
{"formula": "CsC3N3Se3", "space_group": "C2/c", "property": "one free layer's structure and bands, and the energy to peel it off the crystal", "method": {"name": "r²SCAN+rVV10, with HSE06 for the gap that is marked so", "program": "dft", "known_error": "In our tests its exfoliation energies lay within the wide scatter of measurements for three crystals and 35% under the one measurement for a fourth, the gaps of 11 monolayers were on average a fifth narrower than tunnelling spectra give on a substrate (which itself narrows them), and the ionisation energies of three dichalcogenides were within 0.15 eV of the usual values on a substrate, so that with the narrow gaps their affinities came out 0.4 to 0.6 eV too large, while wide-gap BN's ionisation energy was 1.5 eV too small. Those tests were all without HSE06."}, "notes": ["Here k is in the reciprocal vectors of the layer's cell.", "The layer's values leave out spin–orbit coupling.", "The shortest contact between the crystal's layers is Se–Se.", "The layer was relaxed with about 14 Å of vacuum between its images, keeping its symmetry, and wasn't tested for distortions or unstable vibrations. Its cell is converged to about 0.3% by its stress, with any steps made between relaxations in fixed cells.", "The space group and the ground state are the bulk crystal's, as are the sizes of the errors in the later notes, though their warnings about the method hold for the layer too.", "The remaining notes are on the crystal's structure and ground state.", "The gap in r²SCAN+rVV10 is typically 20 to 30% too narrow, by our tests."], "caution": "Some of these results are doubtful; see the notes after them.", "values": {"exfoliation_energy_meV_per_Å2": 21.2, "exfoliation_energy_meV_per_atom": 43, "layer_band_gap_eV": 1.82, "layer_gap_is_direct": null, "layer_least_direct_gap_eV": 1.86, "layer_least_direct_gap_at": "k = (0.5, 0)", "layer_band_gap_hse06_eV": 2.45, "layer_ionisation_energy_eV": 5.47, "layer_electron_affinity_eV": 3.65, "layer_magnetic_order": "none", "layer_thickness_between_outermost_nuclei_Å": 8.49, "layer_strain_when_freed_percent": {"least": -1.9, "greatest": 3.7}, "layer_spacing_in_the_crystal_Å": 11.16, "shortest_contact_between_layers_Å": 3.65}, "structure": {"free_layer": {"layer_group_in_its_standard_setting": "p112/a", "cell": {"a": 5.393, "b": 7.653, "gamma": 93.45}, "columns": ["element", "x", "y", "height_Å"], "atoms": [["Cs", 0.75, 0.75, -0.656], ["Cs", 0.25, 0.25, 0.656], ["C", 0.1846, 0.5316, -2.8], ["C", 0.3154, 0.9684, -2.8], ["C", 0.75, 0.25, -2.43], ["C", 0.25, 0.75, 2.43], ["C", 0.6846, 0.0316, 2.8], ["C", 0.8154, 0.4684, 2.8], ["N", 0.2017, 0.9869, -1.823], ["N", 0.2983, 0.5131, -1.823], ["N", 0.75, 0.25, -1.268], ["N", 0.25, 0.75, 1.268], ["N", 0.7017, 0.4869, 1.823], ["N", 0.7983, 0.0131, 1.823], ["Se", 0.75, 0.25, -4.247], ["Se", 0.5093, 0.932, -4.225], ["Se", 0.9907, 0.568, -4.225], ["Se", 0.0093, 0.432, 4.225], ["Se", 0.4907, 0.068, 4.225], ["Se", 0.25, 0.75, 4.247]], "relaxed_in": "r²SCAN+rVV10"}, "bulk_crystal": {"cell": {"a": 7.797, "b": 22.32, "c": 5.199, "beta": 93.12}, "sites": [["Cs", "4e", 0, 0.2219, 0.25], ["C", "4e", 0, 0.639, 0.25], ["C", "8f", 0.2156, 0.1235, 0.8192], ["N", "4e", 0, 0.6911, 0.25], ["N", "8f", 0.2314, 0.1684, 0.7084], ["Se", "4e", 0, 0.5574, 0.25], ["Se", "8f", 0.1846, 0.0574, 0.0126]], "relaxed_in": "r²SCAN+rVV10", "starting_structure": "a calculated one from the Materials Project"}}, "ground_state": {"method": "r²SCAN+rVV10", "program": "dft", "energy_above_hull_meV_per_atom": 400, "magnetic_order": "none"}, "notes_on_the_results": {"notes": ["The layer's gap comes out indirect, with its valence top at a point near k = (0.44, −0.12) and its conduction bottom at k = (0.5, 0), but by under 0.1 eV, too little for the method to settle.", "In HSE06, by the DFT code, at the same positions and without spin–orbit coupling, the layer's gap is 2.45 eV, direct or nearly so. The crystal's gap in HSE06 is 2.34 eV."]}, "run_times": {"this_property": ["r²SCAN+rVV10 single point, 6 runs (20 atoms, 45 k-points): 5 to 21 s each on 16 vCPUs, summing to 61 s.", "r²SCAN+rVV10 single point, 2 runs (20 atoms, 15 k-points, cell with vacuum): 15 s each on 4 vCPUs (AMD EPYC).", "r²SCAN+rVV10 relaxation in a fixed cell, 6 runs (20 atoms, 15 k-points, cell with vacuum): from 9 s (5 steps) to 29 s (10 steps) on 16 vCPUs, summing to 94 s.", "r²SCAN+rVV10 single point with band energies, 3 runs (20 atoms, 15 k-points, cell with vacuum): from 12 s (bands at 20 k-points) to 29 s (bands at 34 k-points) on 16 vCPUs, summing to 62 s.", "HSE06 single point with band energies (20 atoms, 6 k-points, bands at 2 k-points, cell with vacuum): 36 s on 32 vCPUs (Intel Xeon).", "HSE06 single point with band energies (20 atoms, 18 k-points, bands at 5 k-points): 24 s on 16 vCPUs (AMD EPYC).", "Together these used 85 vCPU-minutes."]}}